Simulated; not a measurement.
{"formula": "Cs4Mg3H10", "space_group": "Cmce", "property": "infrared spectrum", "method": {"name": "r²SCAN, from the harmonic vibrations at Γ and the Born charges", "program": "dft", "known_error": "In our tests of r²SCAN on 200 measured infrared and Raman lines of 41 crystals, half of the frequencies were within 1.6% and nine in ten within 7%, soft ones worst, but no intensity was compared with a measurement."}, "notes": ["By symmetry, the optical modes are 14Ag + 10B1g + 9B2g + 15B3g, seen in Raman spectra alone; 16B1u + 15B2u + 10B3u, seen in infrared spectra alone; and 10Au, seen in neither.", "Only a few kinds of bond are examined in naming a mode's motion, so it may also stretch others.", "The lines are at their harmonic, transverse frequencies. Stability away from Γ wasn't calculated. Intensities are areas, averaged over directions and for a mole of the formula as it's written. A relative one has the largest as 100, and is null where symmetry forbids the line. Brackets give the direction of the field that is absorbed. Only the main shares of the kinetic energy are given.", "The remaining notes are on the crystal's structure and ground state.", "The measured crystal that matches it was made under high pressure, and may be only metastable at normal pressure.", "The gap in r²SCAN is typically 20 to 30% too narrow, by our tests."], "caution": "Some of these results are doubtful; see the notes after them.", "values": {"infrared_active_lines": 41, "strongest_line_cm-1": 704, "its_intensity_km_per_mol": 4683, "total_intensity_km_per_mol": 28764, "highest_polar_longitudinal_frequency_cm-1": 1265, "lines": [{"frequency_cm-1": 34, "symmetry": "B1u (∥ c)", "relative_intensity": 0, "raman_active": false, "kinetic_energy": "Cs 95%"}, {"frequency_cm-1": 39, "symmetry": "Au", "relative_intensity": null, "raman_active": false, "kinetic_energy": "Cs 93%"}, {"frequency_cm-1": 45, "symmetry": "B2u (∥ b)", "relative_intensity": 0, "raman_active": false, "kinetic_energy": "Cs 99%"}, {"frequency_cm-1": 45, "symmetry": "Ag", "relative_intensity": null, "raman_active": true, "kinetic_energy": "Cs 98%"}, {"frequency_cm-1": 47, "symmetry": "B3g", "relative_intensity": null, "raman_active": true, "kinetic_energy": "Cs 100%"}, {"frequency_cm-1": 49, "symmetry": "Ag", "relative_intensity": null, "raman_active": true, "kinetic_energy": "Cs 99%"}, {"frequency_cm-1": 49, "symmetry": "B1g", "relative_intensity": null, "raman_active": true, "kinetic_energy": "Cs 93%"}, {"frequency_cm-1": 52, "symmetry": "B1u (∥ c)", "relative_intensity": 0, "raman_active": false, "kinetic_energy": "Cs 98%"}, {"frequency_cm-1": 54, "symmetry": "B3g", "relative_intensity": null, "raman_active": true, "kinetic_energy": "Cs 100%"}, {"frequency_cm-1": 59, "symmetry": "B2g", "relative_intensity": null, "raman_active": true, "kinetic_energy": "Cs 98%"}, {"frequency_cm-1": 59, "symmetry": "B3u (∥ a)", "relative_intensity": 0, "raman_active": false, "kinetic_energy": "Cs 98%"}, {"frequency_cm-1": 63, "symmetry": "B2u (∥ b)", "relative_intensity": 0, "raman_active": false, "kinetic_energy": "Cs 99%"}, {"frequency_cm-1": 64, "symmetry": "B3g", "relative_intensity": null, "raman_active": true, "kinetic_energy": "Cs 100%"}, {"frequency_cm-1": 65, "symmetry": "Au", "relative_intensity": null, "raman_active": false, "kinetic_energy": "Cs 98%"}, {"frequency_cm-1": 65, "symmetry": "B1u (∥ c)", "relative_intensity": 0, "raman_active": false, "kinetic_energy": "Cs 97%"}, {"frequency_cm-1": 65, "symmetry": "Ag", "relative_intensity": null, "raman_active": true, "kinetic_energy": "Cs 99%"}, {"frequency_cm-1": 68, "symmetry": "B3g", "relative_intensity": null, "raman_active": true, "kinetic_energy": "Cs 99%"}, {"frequency_cm-1": 69, "symmetry": "B1g", "relative_intensity": null, "raman_active": true, "kinetic_energy": "Cs 100%"}, {"frequency_cm-1": 71, "symmetry": "B2u (∥ b)", "relative_intensity": 0, "raman_active": false, "kinetic_energy": "Cs 99%"}, {"frequency_cm-1": 74, "symmetry": "Ag", "relative_intensity": null, "raman_active": true, "kinetic_energy": "Cs 100%"}, {"frequency_cm-1": 74, "symmetry": "B2g", "relative_intensity": null, "raman_active": true, "kinetic_energy": "Cs 100%"}, {"frequency_cm-1": 118, "symmetry": "B1u (∥ c)", "relative_intensity": 2, "raman_active": false, "kinetic_energy": "Mg 77%, Cs 16%"}, {"frequency_cm-1": 139, "symmetry": "B2u (∥ b)", "relative_intensity": 3, "raman_active": false, "kinetic_energy": "Mg 80%"}, {"frequency_cm-1": 153, "symmetry": "B3u (∥ a)", "relative_intensity": 2, "raman_active": false, "kinetic_energy": "Mg 84%"}, {"frequency_cm-1": 155, "symmetry": "B1g", "relative_intensity": null, "raman_active": true, "kinetic_energy": "Mg 87%"}, {"frequency_cm-1": 171, "symmetry": "B1u (∥ c)", "relative_intensity": 0, "raman_active": false, "kinetic_energy": "Mg 84%"}, {"frequency_cm-1": 178, "symmetry": "B2u (∥ b)", "relative_intensity": 1, "raman_active": false, "kinetic_energy": "Mg 93%"}, {"frequency_cm-1": 180, "symmetry": "Ag", "relative_intensity": null, "raman_active": true, "kinetic_energy": "Mg 85%"}, {"frequency_cm-1": 186, "symmetry": "B3g", "relative_intensity": null, "raman_active": true, "kinetic_energy": "Mg 94%"}, {"frequency_cm-1": 190, "symmetry": "Au", "relative_intensity": null, "raman_active": false, "kinetic_energy": "Mg 86%"}, {"frequency_cm-1": 190, "symmetry": "B2u (∥ b)", "relative_intensity": 0, "raman_active": false, "kinetic_energy": "Mg 91%"}, {"frequency_cm-1": 193, "symmetry": "B3u (∥ a)", "relative_intensity": 2, "raman_active": false, "kinetic_energy": "Mg 90%"}, {"frequency_cm-1": 203, "symmetry": "B1u (∥ c)", "relative_intensity": 0, "raman_active": false, "kinetic_energy": "Mg 97%"}, {"frequency_cm-1": 217, "symmetry": "B2g", "relative_intensity": null, "raman_active": true, "kinetic_energy": "Mg 93%"}, {"frequency_cm-1": 219, "symmetry": "Au", "relative_intensity": null, "raman_active": false, "kinetic_energy": "Mg 95%"}, {"frequency_cm-1": 251, "symmetry": "B3g", "relative_intensity": null, "raman_active": true, "kinetic_energy": "Mg 94%"}, {"frequency_cm-1": 262, "symmetry": "Ag", "relative_intensity": null, "raman_active": true, "kinetic_energy": "Mg 94%"}, {"frequency_cm-1": 377, "symmetry": "B1u (∥ c)", "relative_intensity": 1, "raman_active": false, "kinetic_energy": "Mg 97%"}, {"frequency_cm-1": 384, "symmetry": "B2u (∥ b)", "relative_intensity": 0, "raman_active": false, "kinetic_energy": "Mg 97%"}, {"frequency_cm-1": 441, "symmetry": "Ag", "relative_intensity": null, "raman_active": true, "kinetic_energy": "H 92%"}, {"frequency_cm-1": 450, "symmetry": "B1u (∥ c)", "relative_intensity": 53, "raman_active": false, "kinetic_energy": "H 95%"}, {"frequency_cm-1": 454, "symmetry": "B1g", "relative_intensity": null, "raman_active": true, "kinetic_energy": "H 99%"}, {"frequency_cm-1": 458, "symmetry": "B2g", "relative_intensity": null, "raman_active": true, "kinetic_energy": "H 98%"}, {"frequency_cm-1": 460, "symmetry": "B2u (∥ b)", "relative_intensity": 0, "raman_active": false, "kinetic_energy": "H 93%"}, {"frequency_cm-1": 496, "symmetry": "B3u (∥ a)", "relative_intensity": 6, "raman_active": false, "kinetic_energy": "H 99%"}, {"frequency_cm-1": 496, "symmetry": "Au", "relative_intensity": null, "raman_active": false, "kinetic_energy": "H 98%"}, {"frequency_cm-1": 508, "symmetry": "B3g", "relative_intensity": null, "raman_active": true, "kinetic_energy": "H 98%"}, {"frequency_cm-1": 522, "symmetry": "B1g", "relative_intensity": null, "raman_active": true, "kinetic_energy": "H 96%"}, {"frequency_cm-1": 542, "symmetry": "B3u (∥ a)", "relative_intensity": 62, "raman_active": false, "kinetic_energy": "H 97%"}, {"frequency_cm-1": 547, "symmetry": "B2g", "relative_intensity": null, "raman_active": true, "kinetic_energy": "H 99%"}, {"frequency_cm-1": 568, "symmetry": "B1g", "relative_intensity": null, "raman_active": true, "kinetic_energy": "H 100%"}, {"frequency_cm-1": 583, "symmetry": "Au", "relative_intensity": null, "raman_active": false, "kinetic_energy": "H 100%"}, {"frequency_cm-1": 594, "symmetry": "B3u (∥ a)", "relative_intensity": 4, "raman_active": false, "kinetic_energy": "H 100%"}, {"frequency_cm-1": 598, "symmetry": "B3g", "relative_intensity": null, "raman_active": true, "kinetic_energy": "H 98%", "motion": "stretches Mg–H"}, {"frequency_cm-1": 598, "symmetry": "Ag", "relative_intensity": null, "raman_active": true, "kinetic_energy": "H 98%", "motion": "stretches Mg–H"}, {"frequency_cm-1": 621, "symmetry": "B2g", "relative_intensity": null, "raman_active": true, "kinetic_energy": "H 98%"}, {"frequency_cm-1": 646, "symmetry": "B1u (∥ c)", "relative_intensity": 87, "raman_active": false, "kinetic_energy": "H 95%"}, {"frequency_cm-1": 646, "symmetry": "B1g", "relative_intensity": null, "raman_active": true, "kinetic_energy": "H 100%"}, {"frequency_cm-1": 699, "symmetry": "Au", "relative_intensity": null, "raman_active": false, "kinetic_energy": "H 95%"}, {"frequency_cm-1": 704, "symmetry": "B3u (∥ a)", "relative_intensity": 100, "raman_active": false, "kinetic_energy": "H 93%"}, {"frequency_cm-1": 706, "symmetry": "B2u (∥ b)", "relative_intensity": 83, "raman_active": false, "kinetic_energy": "H 94%"}, {"frequency_cm-1": 719, "symmetry": "Ag", "relative_intensity": null, "raman_active": true, "kinetic_energy": "H 98%"}, {"frequency_cm-1": 722, "symmetry": "B3g", "relative_intensity": null, "raman_active": true, "kinetic_energy": "H 99%"}, {"frequency_cm-1": 736, "symmetry": "B2g", "relative_intensity": null, "raman_active": true, "kinetic_energy": "H 100%"}, {"frequency_cm-1": 743, "symmetry": "B1u (∥ c)", "relative_intensity": 16, "raman_active": false, "kinetic_energy": "H 94%"}, {"frequency_cm-1": 744, "symmetry": "Au", "relative_intensity": null, "raman_active": false, "kinetic_energy": "H 97%"}, {"frequency_cm-1": 778, "symmetry": "B2u (∥ b)", "relative_intensity": 54, "raman_active": false, "kinetic_energy": "H 95%"}, {"frequency_cm-1": 781, "symmetry": "B1u (∥ c)", "relative_intensity": 11, "raman_active": false, "kinetic_energy": "H 97%", "motion": "stretches Mg–H"}, {"frequency_cm-1": 783, "symmetry": "B1g", "relative_intensity": null, "raman_active": true, "kinetic_energy": "H 99%", "motion": "stretches Mg–H"}, {"frequency_cm-1": 818, "symmetry": "B3u (∥ a)", "relative_intensity": 3, "raman_active": false, "kinetic_energy": "H 100%", "motion": "stretches Mg–H"}, {"frequency_cm-1": 837, "symmetry": "B2g", "relative_intensity": null, "raman_active": true, "kinetic_energy": "H 100%"}, {"frequency_cm-1": 838, "symmetry": "B2u (∥ b)", "relative_intensity": 1, "raman_active": false, "kinetic_energy": "H 100%", "motion": "stretches Mg–H"}, {"frequency_cm-1": 845, "symmetry": "Au", "relative_intensity": null, "raman_active": false, "kinetic_energy": "H 100%", "motion": "stretches Mg–H"}, {"frequency_cm-1": 858, "symmetry": "B3g", "relative_intensity": null, "raman_active": true, "kinetic_energy": "H 99%"}, {"frequency_cm-1": 877, "symmetry": "B1u (∥ c)", "relative_intensity": 31, "raman_active": false, "kinetic_energy": "H 98%", "motion": "stretches Mg–H"}, {"frequency_cm-1": 879, "symmetry": "Ag", "relative_intensity": null, "raman_active": true, "kinetic_energy": "H 99%"}, {"frequency_cm-1": 956, "symmetry": "B3g", "relative_intensity": null, "raman_active": true, "kinetic_energy": "H 99%", "motion": "stretches Mg–H"}, {"frequency_cm-1": 964, "symmetry": "B1g", "relative_intensity": null, "raman_active": true, "kinetic_energy": "H 100%", "motion": "stretches Mg–H"}, {"frequency_cm-1": 965, "symmetry": "B2g", "relative_intensity": null, "raman_active": true, "kinetic_energy": "H 100%", "motion": "stretches Mg–H"}, {"frequency_cm-1": 976, "symmetry": "B2u (∥ b)", "relative_intensity": 25, "raman_active": false, "kinetic_energy": "H 97%", "motion": "stretches Mg–H"}, {"frequency_cm-1": 979, "symmetry": "Ag", "relative_intensity": null, "raman_active": true, "kinetic_energy": "H 99%", "motion": "stretches Mg–H"}, {"frequency_cm-1": 994, "symmetry": "Ag", "relative_intensity": null, "raman_active": true, "kinetic_energy": "H 100%", "motion": "stretches Mg–H"}, {"frequency_cm-1": 1000, "symmetry": "B3u (∥ a)", "relative_intensity": 26, "raman_active": false, "kinetic_energy": "H 99%", "motion": "stretches Mg–H"}, {"frequency_cm-1": 1007, "symmetry": "Au", "relative_intensity": null, "raman_active": false, "kinetic_energy": "H 99%", "motion": "stretches Mg–H"}, {"frequency_cm-1": 1020, "symmetry": "B3g", "relative_intensity": null, "raman_active": true, "kinetic_energy": "H 100%", "motion": "stretches Mg–H"}, {"frequency_cm-1": 1030, "symmetry": "B1u (∥ c)", "relative_intensity": 6, "raman_active": false, "kinetic_energy": "H 99%", "motion": "stretches Mg–H"}, {"frequency_cm-1": 1043, "symmetry": "B2u (∥ b)", "relative_intensity": 3, "raman_active": false, "kinetic_energy": "H 98%", "motion": "stretches Mg–H"}, {"frequency_cm-1": 1059, "symmetry": "B3u (∥ a)", "relative_intensity": 6, "raman_active": false, "kinetic_energy": "H 100%", "motion": "stretches Mg–H"}, {"frequency_cm-1": 1061, "symmetry": "B1g", "relative_intensity": null, "raman_active": true, "kinetic_energy": "H 100%", "motion": "stretches Mg–H"}, {"frequency_cm-1": 1081, "symmetry": "B1u (∥ c)", "relative_intensity": 1, "raman_active": false, "kinetic_energy": "H 98%", "motion": "stretches Mg–H"}, {"frequency_cm-1": 1088, "symmetry": "B3g", "relative_intensity": null, "raman_active": true, "kinetic_energy": "H 98%", "motion": "stretches Mg–H"}, {"frequency_cm-1": 1148, "symmetry": "B2u (∥ b)", "relative_intensity": 0, "raman_active": false, "kinetic_energy": "H 99%", "motion": "stretches Mg–H"}, {"frequency_cm-1": 1151, "symmetry": "B1u (∥ c)", "relative_intensity": 3, "raman_active": false, "kinetic_energy": "H 100%", "motion": "stretches Mg–H"}, {"frequency_cm-1": 1177, "symmetry": "Ag", "relative_intensity": null, "raman_active": true, "kinetic_energy": "H 99%", "motion": "stretches Mg–H"}, {"frequency_cm-1": 1180, "symmetry": "B2u (∥ b)", "relative_intensity": 20, "raman_active": false, "kinetic_energy": "H 99%", "motion": "stretches Mg–H"}, {"frequency_cm-1": 1221, "symmetry": "B3g", "relative_intensity": null, "raman_active": true, "kinetic_energy": "H 100%", "motion": "stretches Mg–H"}, {"frequency_cm-1": 1221, "symmetry": "Ag", "relative_intensity": null, "raman_active": true, "kinetic_energy": "H 100%", "motion": "stretches Mg–H"}, {"frequency_cm-1": 1262, "symmetry": "B1u (∥ c)", "relative_intensity": 1, "raman_active": false, "kinetic_energy": "H 99%", "motion": "stretches Mg–H"}, {"frequency_cm-1": 1265, "symmetry": "B3g", "relative_intensity": null, "raman_active": true, "kinetic_energy": "H 100%", "motion": "stretches Mg–H"}]}, "structure": {"cell": {"a": 6.236, "b": 14.729, "c": 13.708}, "sites": [["Cs", "8f", 0, 0.0464, 0.3609], ["Cs", "8f", 0, 0.2459, 0.1056], ["Mg", "4a", 0, 0, 0], ["Mg", "8f", 0, 0.1168, 0.8441], ["H", "8e", 0.25, 0.3918, 0.25], ["H", "8f", 0, 0.0235, 0.1416], ["H", "8f", 0, 0.2553, 0.3535], ["H", "16g", 0.2056, 0.0945, 0.9603]], "relaxed_in": "r²SCAN", "starting_structure": "a measured one, of the deuterated compound, from the Crystallography Open Database"}, "ground_state": {"method": "r²SCAN", "program": "dft", "energy_above_hull_meV_per_atom": 0, "magnetic_order": "none"}, "notes_on_the_results": {"notes": ["The second strongest line, at 646 cm⁻¹, is 87% as strong as the strongest, so a small error could make them change places.", "The Born charges, as means over directions and each element's atoms, are 1.16 for Cs, 1.67 for Mg and −0.97 for H. A line's dipole needn't follow from the mean Born charges, since their principal values run from 1.31 to 1.90 for Mg and from −1.33 to −0.78 for H."]}, "run_times": {"this_property": ["r²SCAN DFPT Γ-point phonons, permittivity and Born charges with their ground state (34 atoms, 16 k-points, further k-points of its own for the field's response): 74 s on 16 vCPUs (AMD EPYC)."]}}